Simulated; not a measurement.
{"formula": "Rb2UNp2S6", "space_group": "C2/m", "property": "a calculation that gave no result", "of": {"calculation": "a calculation of field gradients", "settings": {"element": "Rb", "spin_orbit": false}}, "method": {"name": "a calculation of field gradients, for the crystal as relaxed in r²SCAN+rVV10", "program": "dft"}, "notes": ["The remaining notes are on the crystal's structure and ground state.", "A partly filled 5f shell has several states in r²SCAN, and a calculation can end in one that is up to 0.1 eV per atom above the lowest, with another gap and another ranking of the magnetic orders.", "The ground state's moments on uranium and neptunium are the spins alone, without the orbital moments that spin–orbit coupling brings. The real moments on uranium and neptunium, and their order, may be quite different, or they may vanish.", "r²SCAN puts the filled 5f levels of uranium and neptunium too high and the empty ones too low, so the real gap may be much wider than r²SCAN's.", "r²SCAN+rVV10 can choose the wrong magnetic order, or give one to a crystal that really has none."], "caution": "The crystal's structure or ground state is in some doubt; see the notes after the results.", "structure": {"cell": {"a": 7.115, "b": 12.337, "c": 8.063, "beta": 107.23}, "sites": [["Rb", "4g", 0, 0.1687, 0], ["U", "2c", 0, 0, 0.5], ["Np", "4h", 0, 0.3331, 0.5], ["S", "4i", 0.2567, 0, 0.311], ["S", "8j", 0.2255, 0.1643, 0.6901]], "relaxed_in": "r²SCAN+rVV10", "starting_structure": "a calculated one from the Alexandria database"}, "ground_state": {"method": "r²SCAN+rVV10", "program": "dft", "energy_above_hull_meV_per_atom": 25, "magnetic_order": "ferrimagnetic", "kind_of_order_is_decided_in_this_method": false}, "notes_on_the_results": {"notes": ["The electrons settled in another state when they were calculated again.", "The remaining notes are on the crystal's structure and ground state.", "The magnetic order is undecided, since most of the net moment is that of U spins, alone or in chains or layers, on which the other spins' couplings largely cancel, and no order was obtained that differs only in that these alternate."]}, "run_times": {"this_calculation": ["r²SCAN+rVV10 single point with electric field gradients, 3 runs (11 atoms, 108 k-points, spin-polarised): 3.4 to 5.8 min each on 16 vCPUs, summing to 14 min."]}}